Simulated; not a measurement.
{"formula": "Pu(IO3)4", "space_group": "P4_2/n", "property": "magnetic ground state among collinear orders", "method": {"name": "r²SCAN+rVV10", "program": "dft", "known_error": "On compounds of Ce, Yb and the actinides in our tests, it told rightly whether a magnet has a net moment or is an antiferromagnet in 29 of 41, and gave moments to 30 of 43 that have no magnetic order."}, "notes": ["The moments are spins alone, and a site's is that within a sphere whose radius is about 0.4 of its atom's shortest bond.", "The values with spin–orbit coupling rest on a further run, with no atom moved and the spins started along c. All the others leave it out. A small change in an actinide's spin doesn't show that the coupling matters little.", "A partly filled 5f shell has several states in r²SCAN, and a calculation can end in one that is up to 0.1 eV per atom above the lowest, with another gap and another ranking of the magnetic orders.", "The moments on plutonium are the spins alone, without the orbital moment, which opposes the spin and is usually as large or larger. The real moments on plutonium, and their order, may be quite different, or they may vanish.", "r²SCAN puts the filled 5f levels of plutonium too high and the empty ones too low, so the real gap may be much wider than r²SCAN's, as it was by 1.5 to 2 eV in our tests of three dioxides."], "caution": "Some of these results are doubtful; see the notes after them.", "structure": {"origin_choice": 2, "cell": {"a": 9.728, "c": 5.311}, "sites": [["Pu", "2a", 0.25, 0.25, 0.25], ["I", "8g", 0.0285, 0.7494, 0.2206], ["O", "8g", 0.0581, 0.3353, 0.0415], ["O", "8g", 0.0918, 0.3266, 0.5503], ["O", "8g", 0.1256, 0.8355, 0.7536]], "relaxed_in": "r²SCAN+rVV10", "starting_structure": "a measured one from the Crystallography Open Database"}, "values": {"magnetic_order": "ferromagnetic", "kind_of_order_is_decided_in_this_method": false, "net_moment_μB_per_formula_unit": 4.0, "magnetisation_T": 0.19, "site_moments_μB": {"Pu": 3.64}, "with_spin_orbit": {"sizes_of_spin_moments_μB": {"Pu": 3.48}, "net_spin_moment_μB_per_formula_unit": 3.85}, "without_it_on_the_same_k_points": {"sizes_of_spin_moments_μB": {"Pu": 3.64}, "net_spin_moment_μB_per_formula_unit": 4.0}, "list_of_orders": [{"order": "parallel spins", "energy_meV_per_magnetic_atom": 0}, {"order": "spins opposed in none of the Pu–Pu pairs at 5.31 Å and all at 7.37 Å", "energy_meV_per_magnetic_atom": 0.0}, {"order": "spins opposed in none of the Pu–Pu pairs at 5.31 Å and half at 7.37 Å", "energy_meV_per_magnetic_atom": 0.1}, {"order": "spins opposed in all of the Pu–Pu pairs at 5.31 Å and half at 7.37 Å", "energy_meV_per_magnetic_atom": 0.5}]}, "ground_state": {"method": "r²SCAN+rVV10", "program": "dft", "energy_above_hull_meV_per_atom": 0}, "notes_on_the_results": {"notes": ["By their coarse meshes of k-points, the list's energies can be several meV off.", "The lowest orders that were compared lie within 1 meV per magnetic atom of each other, so in this method the crystal would order only below about 10 K, if at all, unless other pairs of spins couple more strongly.", "The magnetic order is undecided, since the lowest states are too close to rank with confidence. One of them has opposed spins and no net moment, and the values are for another.", "This is the lowest state found from six collinear starts. The list's distances and energies, per Pu, are from rougher runs with fewer k-points, on the structure relaxed from parallel spins. With the full k-points, and relaxed only where that promised a gain, the best other state lies within 0.1 meV per Pu of it. In the rougher runs, an opposed order at +0.6 meV per Pu has a gap in r²SCAN+rVV10 that is 0.13 eV wider than parallel spins'."]}}